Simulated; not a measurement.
{"formula": "CH3N5OZn", "space_group": "Pbcm", "property": "band gap under pressure", "method": {"name": "r²SCAN+rVV10, from cells of slightly less and more volume with the shape and atoms relaxed, at 0 K", "program": "dft", "known_error": "In our tests of r²SCAN on nine mostly stiff crystals without moments, the gap's dE/d ln V was on average 1.0 eV from the measured one and its dE/dP 7 meV per GPa, though a soft crystal's error per GPa can be many times that."}, "notes": ["Its molecules, chains or layers are only weakly bound to one another, so the modulus, and any slope per GPa, is rough.", "The remaining notes are on the crystal's structure and ground state.", "The gap in r²SCAN+rVV10 is typically 20 to 30% too narrow, by our tests."], "caution": "Some of these results are doubtful; see the notes after them.", "structure": {"cell": {"a": 6.252, "b": 10.347, "c": 6.512}, "sites": [["Zn", "4d", 0.25, 0.2135, 0.25], ["C", "4d", 0.0489, 0.4753, 0.25], ["O", "4c", 0.4008, 0.25, 0], ["N", "4d", 0.0192, 0.3467, 0.25], ["N", "4d", 0.1441, 0.0333, 0.25], ["N", "4d", 0.1959, 0.828, 0.25], ["N", "4d", 0.2372, 0.5357, 0.25], ["N", "4d", 0.2912, 0.9378, 0.25], ["H", "4c", 0.5545, 0.25, 0], ["H", "4d", 0.2415, 0.6337, 0.25], ["H", "4d", 0.3769, 0.4854, 0.25]], "relaxed_in": "r²SCAN+rVV10", "starting_structure": "a measured one from the Crystallography Open Database"}, "values": {"gap_slope_with_pressure_meV_per_GPa": -82.3, "gap_slope_with_log_volume_eV": 3.09, "least_direct_gap_slope_with_log_volume_eV": 3.09, "hydrostatic_bulk_modulus_GPa": 37.6}, "ground_state": {"method": "r²SCAN+rVV10", "program": "dft", "energy_above_hull_meV_per_atom": 152, "band_gap_eV": 3.8, "magnetic_order": "none"}, "notes_on_the_results": {"notes": ["With 2% less and more volume (steps of 0.02 in ln V), and the shape and atoms relaxed, the pressure changes by +0.80 and −0.70 GPa, which is a bulk modulus of 37.6 GPa. Each 1% of volume changes a by 0.34%, b by 0.17% and c by 0.50%.", "The r²SCAN+rVV10 gap changes by −63 meV when squeezed and by +61 meV when stretched, so dE/d ln V is 3.09 eV and dE/dP is −82.3 meV per GPa.", "The gap stays direct, so the least direct gap has nearly the same slope.", "Its elastic constants didn't settle whether the structure is mechanically stable, and these results are for it with its symmetry kept."]}, "run_times": {"this_property": ["r²SCAN+rVV10 relaxation in a fixed cell, 8 runs (44 atoms, 90 k-points): from 15 s (1 step) to 48 s (8 steps) on 16 vCPUs (AMD EPYC), summing to 3.7 min.", "r²SCAN+rVV10 single point with band energies, 3 runs (44 atoms, 24 k-points, bands at 29 k-points): 8 to 11 s each on 16 vCPUs (AMD EPYC), summing to 29 s.", "Together these used 67 vCPU-minutes."]}}